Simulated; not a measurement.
{"formula": "BeCdSi2As4", "space_group": "I-4", "property": "dielectric response", "method": {"name": "r²SCAN perturbation theory, at 0 K", "program": "dft", "known_error": "In our tests against measurements, in r²SCAN, electronic permittivities of main-group and closed-shell compounds were typically 4% too high (65 crystals), and static ones under 20 were 4% off (85, mostly measured at room temperature)."}, "notes": ["In our tests on crystals that have gaps under 1.5 eV and no Pb or Bi, the electronic permittivity was up to 40% off.", "The indices and the reflectance, at normal incidence, hold well below the gap and above the vibrations, and the polarisability is by Clausius and Mossotti's relation. A single permittivity is a mean over directions, and the single index and the reflectance follow from the mean electronic permittivity. The principal indices are listed lowest first, and the birefringence is their spread.", "Tensors have x along a and y in the plane of a and b, and a Born tensor is that of the atom at its site's listed position, with a row for each direction of the field. An element's sites are numbered in the structure's order.", "The listed frequencies are harmonic, at Γ and transverse, with each degenerate set given once. Stability away from Γ wasn't calculated.", "The static permittivity is for a cell that keeps its shape, so it leaves out any part from a piezoelectric strain.", "The remaining notes are on the crystal's structure and ground state.", "The gap in r²SCAN is typically 20 to 30% too narrow, by our tests."], "caution": "Some of these results are doubtful; see the notes after them.", "values": {"static_permittivity": 12.3, "electronic_permittivity": 10.7, "ionic_permittivity": 1.65, "refractive_index": 3.27, "principal_refractive_indices": [3.251, 3.251, 3.305], "birefringence": 0.054, "reflectance_below_the_gap": 0.283, "electronic_polarisability_Å3_per_formula_unit": 31.2, "static_permittivity_tensor": [[12.3, 0, 0], [0, 12.3, 0], [0, 0, 12.4]], "electronic_permittivity_tensor": [[10.6, 0, 0], [0, 10.6, 0], [0, 0, 10.9]], "born_charges_e": [{"site": "Be", "mean": 1.52, "tensor": [[1.75, -0.08, 0], [0.08, 1.75, 0], [0, 0, 1.07]]}, {"site": "Cd", "mean": 1.76, "tensor": [[1.79, 0.13, 0], [-0.13, 1.79, 0], [0, 0, 1.71]]}, {"site": "Si1", "mean": 2.08, "tensor": [[2.13, 0.08, 0], [-0.08, 2.13, 0], [0, 0, 1.97]]}, {"site": "Si2", "mean": 1.82, "tensor": [[1.61, -0.42, 0], [0.42, 1.61, 0], [0, 0, 2.25]]}, {"site": "As", "mean": -1.8, "tensor": [[-1.89, -0.11, 0.04], [-0.26, -1.74, 0.07], [0.06, -0.03, -1.75]]}], "infrared_active_frequencies_cm-1": [79, 95, 146, 161, 207, 231, 339, 366, 389, 407, 440, 472], "permittivity_that_each_adds": [0.13, 0.02, 0.01, 0.02, 0.18, 0.15, 0.08, 0.11, 0.22, 0.15, 0.51, 0.08], "other_optical_frequencies_cm-1": [189, 205, 225], "highest_polar_longitudinal_frequency_cm-1": 478}, "structure": {"cell": {"a": 5.594, "c": 10.926}, "sites": [["Be", "2a", 0, 0, 0], ["Cd", "2c", 0, 0.5, 0.25], ["Si", "2b", 0, 0, 0.5], ["Si", "2d", 0, 0.5, 0.75], ["As", "8g", 0.2263, 0.262, 0.8851]], "relaxed_in": "r²SCAN", "starting_structure": "a calculated one from the Open Quantum Materials Database"}, "ground_state": {"method": "r²SCAN", "program": "dft", "energy_above_hull_meV_per_atom": 44, "magnetic_order": "none"}, "notes_on_the_results": {"notes": ["The k-mesh may be coarse for the vibrations. It wasn't refined further, since a small error in their forces would change the static permittivity by under 4%.", "Of the 1.65 that the ions add to the mean permittivity, 0.51 comes from the vibration at 440 cm⁻¹ (kinetic energy 88% Be), 0.22 from that at 389 cm⁻¹ (79% Si and 16% As) and 0.18 from that at 207 cm⁻¹ (64% As and 34% Cd). The lowest vibration that adds 0.1 or more is at 79 cm⁻¹ (52% As and 39% Cd), and adds 0.13. The polar vibrations' mean frequency, weighted by what each adds and taken over inverse squares, is 210 cm⁻¹.", "The lowest optical vibration's kinetic energy is 52% As and 39% Cd, and the highest one's 81% Be and 14% Si."]}, "run_times": {"this_property": ["r²SCAN DFPT Γ-point phonons, permittivity and Born charges with their ground state (8 atoms, 5×5×5 k-mesh, further k-points of its own for the field's response): 35 s on 16 vCPUs (AMD EPYC)."]}}